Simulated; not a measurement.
{"formula": "Ba3Pt7In2", "space_group": "R-3m", "property": "orbital make-up of the electronic states", "method": {"name": "r²SCAN, with Löwdin's projections of the states", "program": "our DFT code", "known_error": "In our tests on 61 crystals, our DFT code and VASP agreed within 0.05 eV on a centre and 1 point on a share nine times in ten, but another choice of orbitals often changes a share by 10 to 60% of itself, and typically moves a centre by 0.1 eV, or by 0.3 for an early metal's d and 0.7 for a metal's p."}, "notes": ["Our DFT code projects the states on free atoms' orbitals, made orthogonal by Löwdin's method, and our own script averages over energy, so counts and shares are approximate.", "A shell's centre is the mean energy of the middle 80% of its filled states, over all its element's atoms, and its marks are the means around their 10% and 90% points. Its count includes its share of the bonds, so a formally empty shell has one too.", "Energies are from the Fermi level, and states are counted down to −12 eV, or −17 for Ba 5p, In 5s and In 5p. A shell may have gaps between its marks, so its centre is a mean and needn't be a level. Weight in a distant band can pull a mark far out, and the centre too.", "Densities of states are of both spins, and are converged to about 5%, except beside narrow peaks and in dips. Those at the Fermi level are averaged over about 0.1 eV, so beside a steep edge they take in its tail.", "The rest of the states lies in shells that aren't named, such as most elements' outer s, or in no orbital, as between the atoms. Most metals' empty p shells aren't projected on, so their neighbours' counts and shares take in part of that weight.", "The empty d shell of Ba is projected on for the shares, and not for the counts.", "The d shell of Ba is wide enough to take in part of the neighbours' states, so its weight at the Fermi level can be too high.", "These states are calculated without spin–orbit coupling, which would split Ba 5p, In 5p and Pt 5d."], "structure": {"cell": {"a": 5.814, "c": 26.578}, "sites": [["Ba", "3a", 0, 0, 0], ["Ba", "6c", 0, 0, 0.141], ["Pt", "3b", 0, 0, 0.5], ["Pt", "18h", 0.1632, 0.8368, 0.4144], ["In", "6c", 0, 0, 0.3314]], "relaxed_in": "r²SCAN", "starting_structure": "a calculated one from the Alexandria database"}, "values": {"filled_shells": {"Ba 5p": {"electrons_per_atom": 5.9, "centre_eV": -13.53, "lower_mark_eV": -14.1, "upper_mark_eV": -12.1}, "Pt 5d": {"electrons_per_atom": 9.2, "centre_eV": -2.99, "lower_mark_eV": -4.7, "upper_mark_eV": -1.4}, "In 5s": {"electrons_per_atom": 1.2, "centre_eV": -6.34, "lower_mark_eV": -8.8, "upper_mark_eV": -1.4}, "In 5p": {"electrons_per_atom": 2.3, "centre_eV": -3.95, "lower_mark_eV": -8.3, "upper_mark_eV": -0.6}}, "states_at_the_fermi_level_per_eV_per_atom": 0.46, "mean_states_per_eV_per_atom_in_ranges_from_the_fermi_level": {"−1.5 to 0 eV": 0.48, "−0.3 to 0 eV": 0.45, "0 to 0.3 eV": 0.4, "0 to 1.5 eV": 0.4}, "shares_at_the_fermi_level_percent": {"Pt 5d": 40, "Ba 5d": 19, "In 5p": 17, "In 5s": 3, "the rest": 21}, "states_at_the_fermi_level_per_eV_per_atom_of_its_element": {"Ba 5d": 0.35, "Pt 5d": 0.32, "In 5s": 0.08, "In 5p": 0.47}}, "ground_state": {"method": "r²SCAN", "program": "our DFT code", "energy_above_hull_meV_per_atom": 33, "magnetic_order": "none"}, "notes_on_the_results": {"notes": ["Within 1.5 eV of the Fermi level the density of states, per eV and atom and averaged over about 0.1 eV, is highest (0.82) at the lower end of that range. Within 1.5 eV of the Fermi level it is lowest (0.30) at −1.20 eV."]}, "run_times": {"this_property": ["Our DFT code, r²SCAN single point with density of states, 2 runs (12 atoms, 7×7×7 k-mesh, 13×13×13 k-mesh for the density of states): 23 to 24 s each on 16 vCPUs (AMD EPYC).", "Of these, the runs added for the analysis of the shells (methods run: r²SCAN) used 6.1 vCPU-minutes.", "Of these, the runs added for the analysis of the Fermi level (methods run: r²SCAN) used 6.4 vCPU-minutes.", "A calculation may also rest on runs that weren't added for it."]}}